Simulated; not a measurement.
{"formula": "Li(NH3)BH4", "space_group": "Pnma", "property": "spin–orbit splittings at the band edges", "method": {"name": "r²SCAN with spin–orbit coupling", "program": "dft", "known_error": "In our tests on 11 semiconductors with no atom heavier than tellurium, r²SCAN's split-off energies were typically 5% under the measured ones (in Carrier and Wei, arXiv:cond-mat/0403409), while its gaps are usually too narrow, and its spin splittings have had only one test against measurement (Sakano et al., arXiv:1205.3005)."}, "notes": ["The bands, and so the gap, were made self-consistent with spin–orbit coupling, with no atom moved.", "The crystal has an inversion, which with time reversal keeps every level twofold, so no band's spins are split.", "The remaining notes are on the crystal's structure and ground state.", "The gap in r²SCAN+rVV10 is typically 20 to 30% too narrow, by our tests."], "values": {"r²SCAN_gap_without_the_coupling_eV": 6.39, "r²SCAN_gap_with_the_coupling_eV": 6.39, "valence_top_at": "Γ", "conduction_bottom_at": "Γ", "valence_spin_splitting_meV": 0, "valence_spin_splitting_coefficient_α_eV_Å": 0, "conduction_spin_splitting_meV": 0, "conduction_spin_splitting_coefficient_α_eV_Å": 0}, "structure": {"cell": {"a": 5.673, "b": 4.392, "c": 14.001}, "sites": [["Li", "4c", 0.1235, 0.25, 0.0737], ["B", "4c", 0.0785, 0.25, 0.8998], ["N", "4c", 0.4235, 0.25, 0.15], ["H", "4c", 0.2629, 0.25, 0.9454], ["H", "4c", 0.3876, 0.25, 0.2212], ["H", "4c", 0.408, 0.25, 0.5459], ["H", "8d", 0.0291, 0.0666, 0.3616], ["H", "8d", 0.0714, 0.0261, 0.8487]], "relaxed_in": "r²SCAN+rVV10", "starting_structure": "a calculated one from the Materials Project"}, "ground_state": {"method": "r²SCAN+rVV10", "program": "dft", "energy_above_hull_meV_per_atom": 0, "magnetic_order": "none"}, "notes_on_the_results": {"notes": ["Without the coupling, neither edge is a threefold level that lies clear of the other bands, so no split-off energy is given."]}, "run_times": {"this_property": ["r²SCAN single point (40 atoms, 24 k-points): 7 s on 4 vCPUs (Intel Xeon 6975P-C).", "r²SCAN single point (40 atoms, 112 k-points): 5 s on 16 vCPUs (AMD EPYC).", "r²SCAN single point with band energies, 2 runs (40 atoms, 24 k-points): 13 s (bands at 6 k-points) and 17 s (bands at 78 k-points) on 4 vCPUs (Intel Xeon).", "r²SCAN+SOC single point with band energies (40 atoms, 24 k-points, with a search for the band edges over many further k-points): 10 s on 16 vCPUs (AMD EPYC).", "Together these used 6.5 vCPU-minutes."]}}